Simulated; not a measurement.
{"material": "amorphous SiO₂/largely crystalline HfO₂ with an oxide layer of 75% Zr and 25% Ta", "family": "dipole layers between amorphous silica and largely crystalline hafnia", "design": {"dopant": "Zr", "codopant": "Ta", "share": 25}, "added_cations_1e14_per_cm2": {"Ta": 1.81, "Zr": 5.44}, "method": "Learned potentials made this structure. NEP89 quenched the two films, and PET-MAD relaxed them, and then, with every mass set to 25 u, melted the middle of the stack at 5000 K, held it at 3200 K for 4.5 ps, cooled it to 1400 K in 9 ps and then to 100 K, and relaxed it. r²SCAN at 500 eV (PAW, Γ point, dipole correction) then relaxed it for up to 12 steps, towards 0.12 eV/Å. Atoms tagged 0 stayed where the potentials put them, and those tagged 2 moved as one body. The undoped stacks' and crystalline oxides' values were calculated beforehand in the DFT code, with the same PAW files. A threshold shift is the vacuum step of a blank, which is the same stack with a layer of HfO₂, less this stack's.", "check_against_measurements": "This method missed its check: for six elements, differences between mean shifts were 0.32 V off, where 0.25 was allowed and predicting no change gives 0.44. That supports a large change's direction, and not its size. The other quantities are unchecked. No measured shift was compared for Zr.", "limits": "There is no silicon channel, gate metal or fixed charge, and the layer was put at the interface by hand. The potentials have no explicit long-range electrostatics. PET-MAD's energies favour large dipoles more than r²SCAN's do, so it probably exaggerates differences between layers. The slab's free faces can set its gap. The melt's height is fixed by an assumed volume for each oxide, which the added thickness mostly repeats.", "note": "This is one small glass. Its step scatters from glass to glass by 0.6 to 1.2 V, depending on the layer, so only the mean of many is a prediction. A state's shares are as the DFT code divides it among the atoms, and another division would give other shares.", "zero_of_the_shifts": "The blank only adds HfO₂ to HfO₂, which should shift nothing, yet its vacuum step lies 0.26 ± 0.05 V from that of the stack with no layer, for an unknown cause. So the zero of these shifts is unsure by about that much, and those from the blank were mostly more negative than the measured ones. This layer's mean shift is negative from the blank and positive from the stack with no layer, so the calculation doesn't show which way it moves a threshold.", "threshold_shift_of_all_cells_V": {"mean": -0.126, "standard_error": 0.059, "cells": 127, "mean_from_the_stack_with_no_layer": 0.139}, "left_out_of_the_mean_because": "the gap was under 0.2 eV", "r2SCAN": {"vacuum_step_hafnia_less_silica_eV": -3.687, "slab_gap_eV": 0.032, "highest_filled_state_shares": {"Si": 0.05, "O": 0.95, "Hf": 0.0, "Zr": 0.0, "Ta": 0.0}, "lowest_empty_state_shares": {"Si": 0.01, "O": 0.33, "Hf": 0.08, "Zr": 0.52, "Ta": 0.07}, "threshold_shift_V": 1.77, "largest_force_left_eV_per_angstrom": 0.094, "dopants": {"Ta": {"effective_coordination_number": 5.66, "oxygen_bond_angstrom": 1.973, "share_of_its_oxygens_on_Si": 0.15, "share_of_its_oxygens_on_Hf": 0.77}, "Zr": {"effective_coordination_number": 5.21, "oxygen_bond_angstrom": 2.096, "share_of_its_oxygens_on_Si": 0.42, "share_of_its_oxygens_on_Hf": 0.46}}, "Si_O_Si_bridges": 39, "oxygens_on_one_Si": 18, "O_O_bonds": 0}, "structure_from_the_learned_potentials": {"cell_angstrom": [10.5, 10.5, 29.0], "elements": "Si Si O O Si O Si O O O O O Si O O O Si O O O O Si O O Si O O O O O Si O O O O O O Si O O Si O O O Si O O O O O O Si O Si O O O Si O Si Si O Si Si Si Si Si O Si O Si O O O O Hf O Hf O O Hf O O Hf Hf Hf O Hf Hf O Hf O O O O O O O O Hf Hf O O O Hf Hf O Hf O O O O O Hf O O Hf Hf O O O Hf O O O O O Hf O O O Hf Hf O O O O Hf Hf Hf O O O O Zr Zr O O O O O O O O Zr Ta O O Ta O O Zr Zr O O O Zr O O", "tags": "1110110010101001010011110011100110001110111001110010000001111010000001102221222211111211211112222121222122122211211222111121112111222122112121211111111111111111111111111", "positions_angstrom": [[2.291, 8.828, 11.663], [0.792, 5.56, 13.185], [1.211, 7.758, 11.187], [8.092, 8.083, 7.586], [0.102, 1.924, 8.686], [1.604, 9.833, 12.745], [3.524, 4.917, 7.612], [3.116, 3.634, 6.667], [0.786, 0.299, 8.836], [4.098, 6.416, 5.12], [5.574, 6.517, 14.135], [0.769, 2.7, 5.691], [1.689, 7.906, 15.051], [2.774, 8.664, 6.09], [2.64, 6.227, 7.253], [7.7, 1.508, 9.465], [5.498, 5.743, 5.752], [10.003, 2.088, 10.197], [1.29, 6.825, 5.164], [4.812, 10.078, 5.684], [2.696, 9.591, 10.342], [2.873, 3.285, 12.791], [1.778, 2.145, 13.096], [2.968, 1.547, 9.94], [6.309, 0.128, 5.878], [5.06, 5.32, 7.259], [8.551, 6.199, 15.699], [5.718, 0.117, 16.351], [3.5, 4.239, 9.127], [6.863, 2.955, 7.321], [2.055, 2.389, 6.647], [5.303, 2.258, 9.25], [6.347, 7.233, 16.875], [10.346, 6.828, 7.505], [1.585, 2.335, 8.205], [8.13, 5.674, 8.599], [8.522, 2.792, 14.711], [8.589, 1.488, 10.782], [8.151, 8.921, 15.899], [6.619, 6.899, 5.696], [7.423, 2.604, 13.515], [8.047, 2.364, 12.05], [9.462, 7.586, 9.894], [3.594, 10.123, 8.119], [2.75, 7.057, 5.859], [10.304, 5.837, 11.924], [6.903, 9.135, 12.997], [8.613, 10.451, 11.275], [6.418, 1.572, 5.119], [9.166, 7.465, 5.264], [6.448, 3.899, 13.46], [3.431, 10.082, 6.513], [10.021, 4.987, 5.754], [7.791, 7.989, 5.979], [2.642, 0.963, 6.149], [6.151, 4.342, 5.145], [6.517, 0.387, 7.463], [7.904, 7.43, 16.51], [3.896, 3.214, 11.53], [2.441, 0.186, 9.216], [3.934, 2.842, 9.901], [9.66, 3.036, 7.674], [10.161, 7.35, 11.309], [9.029, 7.041, 8.425], [10.364, 6.546, 5.894], [6.956, 3.012, 5.688], [6.589, 1.735, 8.349], [8.534, 3.008, 5.292], [9.867, 3.431, 6.099], [3.92, 3.23, 14.206], [8.448, 9.544, 12.614], [7.341, 9.453, 5.426], [6.068, 7.36, 23.875], [8.46, 9.108, 21.868], [3.26, 0.359, 23.822], [8.67, 5.78, 19.692], [5.739, 2.109, 22.064], [9.877, 0.355, 22.353], [6.068, 0.36, 23.875], [3.211, 9.11, 21.866], [0.387, 7.676, 18.225], [8.966, 3.782, 17.764], [1.928, 9.159, 17.878], [2.807, 1.91, 19.854], [9.248, 4.336, 15.752], [7.212, 9.108, 23.452], [10.379, 1.884, 18.689], [5.609, 3.952, 18.188], [4.626, 7.359, 22.348], [2.145, 7.14, 19.207], [3.135, 9.057, 19.585], [0.607, 3.601, 16.455], [4.298, 8.405, 18.018], [5.739, 5.608, 22.063], [3.21, 2.11, 21.866], [0.818, 0.356, 23.878], [3.21, 5.612, 21.866], [4.255, 10.196, 13.937], [8.508, 3.86, 23.827], [2.977, 5.314, 19.787], [1.964, 5.606, 23.453], [6.068, 3.86, 23.877], [0.489, 9.108, 22.065], [2.13, 2.177, 17.965], [7.213, 5.608, 23.454], [1.963, 2.107, 23.453], [6.886, 5.269, 18.97], [7.213, 2.108, 23.454], [0.818, 3.857, 23.881], [3.259, 3.859, 23.821], [1.826, 0.225, 19.848], [9.994, 9.508, 18.298], [8.46, 2.11, 21.869], [3.3, 6.873, 17.025], [7.381, 7.345, 20.259], [3.26, 7.359, 23.824], [9.876, 7.357, 22.354], [4.627, 3.86, 22.349], [6.65, 9.36, 18.973], [9.467, 3.868, 20.206], [6.5, 2.386, 19.121], [5.919, 7.29, 18.878], [0.488, 5.607, 22.066], [2.462, 1.312, 15.559], [9.031, 0.386, 20.299], [9.928, 7.509, 20.204], [0.488, 2.107, 22.068], [5.949, 0.549, 18.24], [4.317, 3.726, 19.975], [4.487, 5.748, 18.336], [0.82, 7.357, 23.878], [1.965, 9.106, 23.452], [9.876, 3.856, 22.354], [4.418, 7.42, 20.312], [8.509, 7.359, 23.828], [8.509, 0.358, 23.826], [10.158, 0.872, 15.984], [8.516, 9.032, 19.734], [4.628, 0.36, 22.35], [8.542, 2.132, 19.479], [5.738, 9.11, 22.062], [7.892, 0.95, 17.668], [8.46, 5.611, 21.868], [8.682, 7.377, 18.0], [4.605, 1.157, 15.065], [2.662, 3.341, 16.261], [3.34, 7.871, 15.229], [4.389, 0.434, 19.761], [1.075, 9.359, 15.292], [1.238, 7.019, 13.806], [2.284, 4.751, 17.874], [9.328, 8.212, 12.411], [6.596, 1.377, 14.242], [9.196, 0.006, 13.771], [0.863, 0.386, 17.551], [0.451, 3.769, 18.412], [6.346, 4.4, 16.236], [10.48, 5.644, 18.601], [5.352, 4.814, 14.736], [1.666, 3.728, 20.073], [0.007, 4.734, 14.289], [5.052, 8.436, 13.528], [8.181, 0.386, 15.661], [3.671, 8.131, 12.218], [4.541, 2.57, 16.994], [3.7, 5.183, 15.789], [0.909, 0.543, 14.101], [1.286, 7.022, 16.44], [2.182, 4.759, 12.821]]}, "structure_after_r2SCAN": {"cell_angstrom": [10.5, 10.5, 29.0], "elements": "Si Si O O Si O Si O O O O O Si O O O Si O O O O Si O O Si O O O O O Si O O O O O O Si O O Si O O O Si O O O O O O Si O Si O O O Si O Si Si O Si Si Si Si Si O Si O Si O O O O Hf O Hf O O Hf O O Hf Hf Hf O Hf Hf O Hf O O O O O O O O Hf Hf O O O Hf Hf O Hf O O O O O Hf O O Hf Hf O O O Hf O O O O O Hf O O O Hf Hf O O O O Hf Hf Hf O O O O Zr Zr O O O O O O O O Zr Ta O O Ta O O Zr Zr O O O Zr O O", "tags": "1110110010101001010011110011100110001110111001110010000001111010000001102221222211111211211112222121222122122211211222111121112111222122112121211111111111111111111111111", "positions_angstrom": [[2.451, 8.739, 11.573], [0.944, 5.481, 13.092], [1.412, 7.609, 11.154], [8.092, 8.083, 7.586], [0.099, 1.92, 8.624], [1.821, 9.676, 12.756], [3.524, 4.917, 7.612], [3.116, 3.634, 6.667], [0.769, 0.293, 8.764], [4.098, 6.416, 5.12], [5.845, 6.492, 14.032], [0.769, 2.7, 5.691], [1.929, 7.844, 14.959], [2.774, 8.664, 6.09], [2.64, 6.227, 7.253], [7.685, 1.495, 9.491], [5.498, 5.743, 5.752], [10.062, 2.086, 10.147], [1.29, 6.825, 5.164], [4.812, 10.078, 5.684], [2.658, 9.61, 10.292], [3.071, 3.238, 12.765], [2.01, 2.075, 13.105], [2.947, 1.55, 9.946], [6.309, 0.128, 5.878], [5.06, 5.32, 7.259], [8.901, 6.156, 15.609], [6.06, 0.09, 16.262], [3.5, 4.228, 9.128], [6.863, 2.955, 7.321], [2.055, 2.389, 6.647], [5.282, 2.206, 9.211], [6.708, 7.221, 16.772], [10.346, 6.828, 7.505], [1.585, 2.335, 8.205], [8.13, 5.674, 8.599], [8.693, 2.685, 14.716], [8.687, 1.44, 10.714], [8.496, 8.897, 15.79], [6.619, 6.899, 5.696], [7.628, 2.539, 13.469], [8.265, 2.286, 12.038], [9.588, 7.61, 9.867], [3.594, 10.123, 8.119], [2.75, 7.057, 5.859], [10.461, 5.762, 11.838], [7.145, 9.102, 12.944], [8.775, 10.394, 11.181], [6.418, 1.572, 5.119], [9.166, 7.465, 5.264], [6.698, 3.858, 13.386], [3.431, 10.082, 6.513], [10.021, 4.987, 5.754], [7.791, 7.989, 5.979], [2.642, 0.963, 6.149], [6.151, 4.342, 5.145], [6.517, 0.387, 7.463], [8.267, 7.408, 16.394], [4.046, 3.162, 11.491], [2.417, 0.208, 9.168], [3.944, 2.823, 9.858], [9.66, 3.036, 7.674], [10.33, 7.28, 11.222], [9.029, 7.041, 8.425], [10.364, 6.546, 5.894], [6.956, 3.012, 5.688], [6.589, 1.735, 8.349], [8.534, 3.008, 5.292], [9.867, 3.431, 6.099], [4.155, 3.187, 14.153], [8.681, 9.492, 12.519], [7.341, 9.453, 5.426], [6.481, 7.373, 23.755], [8.873, 9.122, 21.747], [3.673, 0.372, 23.702], [9.043, 5.773, 19.559], [6.152, 2.122, 21.944], [10.29, 0.368, 22.233], [6.48, 0.373, 23.755], [3.624, 9.123, 21.745], [0.768, 7.692, 18.137], [9.291, 3.813, 17.729], [2.305, 9.179, 17.785], [3.217, 1.929, 19.731], [9.505, 4.258, 15.679], [7.625, 9.122, 23.332], [10.722, 1.877, 18.533], [5.977, 3.955, 18.079], [5.039, 7.372, 22.228], [2.541, 7.157, 19.101], [3.524, 9.076, 19.465], [0.917, 3.648, 16.363], [4.674, 8.424, 17.894], [6.152, 5.622, 21.943], [3.623, 2.123, 21.746], [1.231, 0.369, 23.758], [3.623, 5.625, 21.746], [4.498, 10.109, 13.904], [8.921, 3.873, 23.707], [3.353, 5.324, 19.664], [2.376, 5.619, 23.333], [6.48, 3.873, 23.756], [0.901, 9.121, 21.945], [2.449, 2.214, 17.886], [7.626, 5.621, 23.333], [2.376, 2.12, 23.333], [7.244, 5.285, 18.865], [7.625, 2.121, 23.333], [1.231, 3.87, 23.761], [3.672, 3.872, 23.701], [2.239, 0.253, 19.766], [10.368, 9.516, 18.179], [8.873, 2.123, 21.748], [3.666, 6.895, 16.902], [7.78, 7.35, 20.142], [3.673, 7.372, 23.704], [10.289, 7.37, 22.233], [5.04, 3.873, 22.229], [7.03, 9.369, 18.861], [9.876, 3.862, 20.108], [6.879, 2.399, 19.02], [6.307, 7.299, 18.762], [0.901, 5.62, 21.946], [2.712, 1.216, 15.578], [9.412, 0.401, 20.183], [10.314, 7.528, 20.092], [0.9, 2.12, 21.948], [6.321, 0.563, 18.126], [4.713, 3.752, 19.886], [4.847, 5.756, 18.215], [1.233, 7.37, 23.758], [2.378, 9.119, 23.332], [10.289, 3.87, 22.234], [4.82, 7.444, 20.199], [8.922, 7.372, 23.708], [8.922, 0.371, 23.706], [10.439, 0.853, 15.869], [8.899, 9.054, 19.599], [5.04, 0.374, 22.23], [8.916, 2.146, 19.352], [6.151, 9.123, 21.942], [8.243, 0.948, 17.558], [8.873, 5.624, 21.748], [9.063, 7.367, 17.88], [4.842, 1.079, 15.011], [2.981, 3.327, 16.176], [3.589, 7.819, 15.069], [4.79, 0.44, 19.662], [1.315, 9.29, 15.283], [1.381, 6.911, 13.794], [2.644, 4.742, 17.793], [9.578, 8.169, 12.377], [6.779, 1.312, 14.133], [9.436, -0.026, 13.668], [1.235, 0.403, 17.372], [0.828, 3.769, 18.332], [6.675, 4.4, 16.125], [10.872, 5.65, 18.536], [5.63, 4.797, 14.638], [2.057, 3.73, 19.995], [0.133, 4.583, 14.126], [5.28, 8.38, 13.364], [8.445, 0.363, 15.538], [3.89, 8.108, 12.058], [4.878, 2.53, 16.96], [4.016, 5.163, 15.712], [1.129, 0.458, 14.028], [1.64, 6.98, 16.389], [2.36, 4.698, 12.8]]}, "run_times": ["melt and quench of 2 cells with the learned potential PET-MAD, 64 runs (169 atoms): 3,575 to 5,745 s each on 4 vCPUs (AMD EPYC).", "r²SCAN relaxation, 128 runs (169 atoms): 101 to 1,097 s each on 16 vCPUs (AMD EPYC, Intel Xeon).", "HSE06 single point, 4 runs (169 atoms): 649 to 826 s each on 16 vCPUs (AMD EPYC, Intel Xeon)."]}